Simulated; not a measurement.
{"formula": "CsKSnSeS2", "space_group": "C2/m", "property": "electric field gradients and quadrupole couplings", "method": {"name": "r²SCAN+rVV10", "program": "dft", "known_error": "In our tests on 74 crystals, 83 quadrupole couplings of various elements lay typically 10% from the measured ones, and within 25% four times in five, though small ones can be far off."}, "notes": ["The gradients are for atoms at rest. Vzz is the tensor's principal value of largest size. A coupling is the size of eQVzz/h, for the isotope's tabulated quadrupole moment Q (Stone, IAEA, INDC(NDS)-0833, 2021). A site's number counts its element's sites in the structure's order.", "Spin–orbit coupling is left out, which can move the gradients at and beside Sn. In our tests it moved some heavy elements' by next to nothing, and Bi's in Bi₂Se₃ by over half.", "The remaining notes are on the crystal's structure and ground state.", "The gap in r²SCAN+rVV10 is typically 20 to 30% too narrow, by our tests."], "caution": "Some of these results are doubtful; see the notes after them.", "values": {"sites": {"Cs": {"Vzz_1e21_V_per_m2": 4.83, "asymmetry": 0.25, "isotope": "133Cs", "quadrupole_coupling_size_MHz": 0.4, "highest_NQR_line_MHz": 0.085}, "K": {"Vzz_1e21_V_per_m2": -0.59, "asymmetry": 0.43, "Vzz_axis": "towards a neighbouring Se", "isotope": "39K", "quadrupole_coupling_size_MHz": 0.864, "highest_NQR_line_MHz": 0.445}, "Sn": {"Vzz_1e21_V_per_m2": -13.6, "asymmetry": 0.95}, "Se": {"Vzz_1e21_V_per_m2": 38.6, "asymmetry": 0.11}, "S1": {"Vzz_1e21_V_per_m2": -12.3, "asymmetry": 0.53, "isotope": "33S", "quadrupole_coupling_size_MHz": 20.7, "highest_NQR_line_MHz": 10.8}, "S2": {"Vzz_1e21_V_per_m2": 15.9, "asymmetry": 0.09, "isotope": "33S", "quadrupole_coupling_size_MHz": 26.8, "highest_NQR_line_MHz": 13.4}}}, "structure": {"cell": {"a": 14.072, "b": 7.042, "c": 10.236, "beta": 127.69}, "sites": [["Cs", "4i", 0.2027, 0, 0.8342], ["K", "4i", 0.4212, 0, 0.6336], ["Sn", "4i", 0.1294, 0, 0.1973], ["Se", "4i", 0.1237, 0, 0.4326], ["S", "4g", 0, 0.2568, 0], ["S", "4i", 0.3168, 0, 0.2514]], "relaxed_in": "r²SCAN+rVV10", "starting_structure": "a calculated one from the Open Quantum Materials Database"}, "ground_state": {"method": "r²SCAN+rVV10", "program": "dft", "energy_above_hull_meV_per_atom": 0, "magnetic_order": "none"}, "notes_on_the_results": {"notes": ["Where the asymmetry is near 1, Vzz's sign and axis say little.", "The remaining notes are on the crystal's structure and ground state.", "The crystal's relaxation began in space group P-1 with 12 atoms in the primitive cell, and ended within 0.03 Å of the higher symmetry of space group C2/m."]}, "run_times": {"this_property": ["r²SCAN+rVV10 single point with electric field gradients (12 atoms, 120 k-points): 19 s on 16 vCPUs (Intel Xeon)."]}}